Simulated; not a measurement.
{"formula": "Ba2AgSb2", "space_group": "C2/m", "property": "relaxed structure and formation energy", "method": {"name": "r²SCAN+rVV10", "program": "dft"}, "notes": ["The values with spin–orbit coupling rest on a further run, with no atom moved. All the others leave it out.", "The hull is built from a list of measured and predicted phases of these elements, in the same method. Most of those were relaxed by a learned potential and then loosely by DFT, which in a few left the potential's cell as it was.", "In our tests the cohesive energies of 22 transition metals missed by 0.4 eV per atom on average, and a compound carries its elements' errors in proportion.", "A label such as Ba1 counts that element's sites, in the structure's order.", "The formation energy is relative to bcc Ba, fcc Ag and rhombohedral Sb.", "Our list of phases has no other structure of this formula, so none was compared."], "caution": "Some of these results are doubtful; see the notes after them.", "structure": {"cell": {"a": 12.564, "b": 4.805, "c": 12.308, "beta": 111.42}, "sites": [["Ba", "4i", 0.08, 0, 0.4054], ["Ba", "4i", 0.3088, 0, 0.8532], ["Ag", "4i", 0.4177, 0, 0.1796], ["Sb", "4i", 0.0513, 0, 0.9136], ["Sb", "4i", 0.3392, 0, 0.3602]], "relaxed_in": "r²SCAN+rVV10", "before_relaxation": {"source": "a guess, made by putting other elements into a known structure and scaling its cell", "space_group": "C2/m", "cell": {"a": 12.928, "b": 4.771, "c": 12.525, "beta": 109.72}, "sites": [["Ba", "4i", 0.0852, 0, 0.4059], ["Ba", "4i", 0.3085, 0, 0.8589], ["Ag", "4i", 0.422, 0, 0.1793], ["Sb", "4i", 0.0458, 0, 0.9036], ["Sb", "4i", 0.3476, 0, 0.3528]]}}, "values": {"formation_energy_eV_per_atom": -0.993, "energy_above_hull_meV_per_atom": 51, "cohesive_energy_eV_per_atom": 3.64, "band_gap_eV": 0.0, "states_at_fermi_level_per_eV_per_atom": 0.013, "unenhanced_sommerfeld_coefficient_mJ_per_K2_per_mol_of_atoms": 0.03, "density_g_per_cm3": 6.01, "volume_Å3_per_atom": 34.59, "magnetic_order": "none", "formation_energy_with_spin_orbit_eV_per_atom": -0.995, "band_gap_with_spin_orbit_eV": 0.0, "states_at_fermi_level_with_spin_orbit_per_eV_per_atom": 0.015, "dimensions_of_bonding": 3, "is_polar": false, "nearest_neighbours_Å": {"Ag–Sb": 2.74, "Ba–Sb": 3.5}, "neighbours": {"Ba1": "6 Sb at 3.50 to 3.74 Å, 1 Ba at 3.59 Å and 2 Ag at 3.68 Å", "Ba2": "7 Sb at 3.54 to 3.74 Å and 4 Ag (1 at 3.60, 2 at 3.63 and 1 at 3.74 Å)", "Ag": "3 Sb (1 at 2.74 and 2 at 2.75 Å) and 6 Ba at 3.60 to 3.74 Å", "Sb1": "2 Ag at 2.75 Å, 1 Sb at 2.86 Å and 6 Ba (1 at 3.57, 3 at 3.66 and 2 at 3.74 Å)", "Sb2": "1 Ag at 2.74 Å and 7 Ba at 3.50 to 3.74 Å"}, "lowest_mixture_of_other_formulas": [{"formula": "BaAgSb", "space_group": "P6_3/mmc", "share_of_atoms": 0.6, "formation_energy_eV_per_atom": -0.925, "structure_is_from": "the Materials Project"}, {"formula": "Ba5Sb4", "space_group": "Cmce", "share_of_atoms": 0.225, "formation_energy_eV_per_atom": -1.316, "structure_is_from": "the Materials Project"}, {"formula": "Ba3Sb4", "space_group": "Fdd2", "share_of_atoms": 0.175, "formation_energy_eV_per_atom": -1.104, "structure_is_by_analogy": true}], "energy_above_that_mixture_meV_per_atom": 51}, "notes_on_the_results": {"notes": ["DFT reaches this structure both by itself and after a learned potential has taken the relaxation's first steps. No distortion of lower symmetry was looked for, except any that an order of spins or orbitals brings, so the crystal may be unstable against one.", "The states at the Fermi level are averaged over about 0.1 eV. The mesh of k-points doesn't resolve so few, so they and the Sommerfeld coefficient are only rough.", "No moments survive from a start with parallel spins.", "Any gap is under 0.05 eV, as the valence and conduction bands touch or nearly do. They are at most 0.02 eV apart.", "With spin–orbit coupling any gap is at most 0.01 eV.", "Its bands, in r²SCAN+rVV10, touch or overlap only slightly, and that functional can close a real gap."], "on_the_method": {"known_error": "On compounds with a large volume per atom in our tests, it missed measured formation enthalpies by 0.06 eV per atom and volumes by 1.7% on average. Its competing phases and elements may have used any of our builds. Put on one zero, their energies agreed within 0.13 meV per atom in nine of ten, but about one magnetic run in fifty ended in another state."}}, "run_times": {"relaxation_and_ground_state": ["The learned potential PET-MAD, first guess at the structure, which DFT may not use (10 atoms): 17 s on 4 vCPUs (AMD EPYC).", "r²SCAN+rVV10 single point, 2 runs (10 atoms, 30 k-points, spin-polarised): 16 to 17 s each on 4 vCPUs (AMD EPYC).", "r²SCAN+rVV10 single point, 3 runs (10 atoms): from 8 s (120 k-points, light settings) to 15 s (240 k-points) on 16 vCPUs (AMD EPYC), summing to 34 s.", "r²SCAN+rVV10 relaxation, 3 runs (10 atoms): from 13 s (48 k-points, 7 steps) to 16 s (120 k-points, 4 steps) on 16 vCPUs (AMD EPYC), summing to 42 s.", "r²SCAN+rVV10 single point with band energies, 2 runs (10 atoms, 128 k-points): 12 s (bands at 38 k-points) and 24 s (bands at 218 k-points) on 16 vCPUs (AMD EPYC).", "r²SCAN+rVV10 single point with density of states (10 atoms, 54 k-points, 432-point k-mesh for the density of states): 16 s on 16 vCPUs (AMD EPYC).", "r²SCAN+rVV10+SOC single point with density of states (10 atoms, 54 k-points, 432-point k-mesh for the density of states): 42 s on 16 vCPUs (AMD EPYC).", "r²SCAN+rVV10+SOC single point with band energies (10 atoms, 54 k-points, bands at 10 k-points): 18 s on 16 vCPUs (AMD EPYC).", "Together these used 53 vCPU-minutes."]}}